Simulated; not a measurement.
{"series": "Zr(MeCp)(CH3)* → Zr(CH3)* + (MeCp)* (MeCp is methylcyclopentadienyl, C6H7), on the clean faces of conductors", "what_changes": "the face", "about": "These values are gathered from the members' own records, and the series may have further members that aren't given here. A pair of members is compared in the methods that have both. The methods disagree on it if two put it in opposite orders, each by more than any stated margin, and it's otherwise too close to tell if one is within that margin. Signs are counted likewise. A percentage is null where the mean size is within the margin. Agreement between methods doesn't show that they're right.", "quantities": [{"quantity": "the reaction's energy, in eV", "methods_and_checks": ["Plane-wave PAW DFT. rev-vdW-DF2 made the structures and vibrations, from starts that learned potentials proposed, and r²SCAN+rVV10, optB88-vdW and RPBE are single points on those structures. optB88-vdW is close kin to rev-vdW-DF2, so their agreement shows little, and RPBE has no dispersion, so it binds large fragments too weakly. A star marks what is adsorbed. Each fragment is alone in its cell on a clean face, where a film that grows is crowded and rough. Energies are electronic, with no zero-point energy unless they say so. Against 9 binding energies of H, O and small molecules on Ru, Rh and Ir, derived from measurements, the mean absolute error was 0.33 eV (29% of the mean size) in rev-vdW-DF2, 0.49 (43%) in r²SCAN+rVV10, 0.33 (29%) in optB88-vdW and 0.29 (25%) in RPBE. In rev-vdW-DF2, all of them were too strong. RPBE's error is mostly that of NH₃ and two alkanes, which it binds too weakly or not at all. In rev-vdW-DF2, 7 differences between them of over 0.2 eV (0.61 on average) were 25% off, and 100% had the right sign. So rev-vdW-DF2 missed our pass mark (0.2 eV and 25%, with differences under 50% off and 85% right in sign). Trends between faces are barely tested. No measured case had a halogen, a precursor or a large ligand, or was on Mo or a compound. In all 26 whole reactions that were checked against tabulated enthalpies (of metal halides, carbonyls and RuO₄), all four methods put the way from the gaseous precursor to the film too far uphill, by a mean 1.6 to 1.9 eV a molecule (47% to 57% of the mean size). Their spread doesn't show this error, and how it's shared among the steps is unknown."], "members": [{"member": "D0₂₃-ZrAl₃(110)", "rev-vdW-DF2": 1.51, "r²SCAN+rVV10": 1.62, "optB88-vdW": 1.45, "RPBE": 1.26}, {"member": "ZrSi₂(021)", "rev-vdW-DF2": 1.19, "r²SCAN+rVV10": 1.21, "optB88-vdW": 1.16, "RPBE": 1.09}], "agreement": {"margin": 0.05, "all methods but RPBE": {"on_each_member's_sign": {"agree": 2, "disagree": 0}, "on_each_pair's_order": {"agree": 1, "disagree": 0}}, "all methods": {"on_each_member's_sign": {"agree": 2, "disagree": 0}, "on_each_pair's_order": {"agree": 1, "disagree": 0}}, "r²SCAN+rVV10 against rev-vdW-DF2": {"on_each_member's_sign": {"agree": 2, "disagree": 0}, "on_each_pair's_order": {"agree": 1, "disagree": 0}, "mean_difference": 0.065, "mean_absolute_difference_as_percent_of_the_mean_size": 4.8, "mean_absolute_difference_in_changes_between_members_as_percent_of_their_mean_size": 28.1}, "optB88-vdW against rev-vdW-DF2": {"on_each_member's_sign": {"agree": 2, "disagree": 0}, "on_each_pair's_order": {"agree": 1, "disagree": 0}, "mean_difference": -0.045, "mean_absolute_difference_as_percent_of_the_mean_size": 3.3, "mean_absolute_difference_in_changes_between_members_as_percent_of_their_mean_size": 9.4}, "RPBE against rev-vdW-DF2": {"on_each_member's_sign": {"agree": 2, "disagree": 0}, "on_each_pair's_order": {"agree": 1, "disagree": 0}, "mean_difference": -0.175, "mean_absolute_difference_as_percent_of_the_mean_size": 13.0, "mean_absolute_difference_in_changes_between_members_as_percent_of_their_mean_size": 46.9}}}, {"quantity": "the barrier, as the rise from the reactants to the highest of them, the top and the products, in eV", "methods_and_checks": ["Plane-wave PAW DFT. rev-vdW-DF2 made the structures and vibrations, from starts that learned potentials proposed, and r²SCAN+rVV10, optB88-vdW and RPBE are single points on those structures. optB88-vdW is close kin to rev-vdW-DF2, so their agreement shows little, and RPBE has no dispersion, so it binds large fragments too weakly. A star marks what is adsorbed. Each fragment is alone in its cell on a clean face, where a film that grows is crowded and rough. Energies are electronic, with no zero-point energy unless they say so. Against 15 barriers of small molecules on Ru, Rh, Ir and NiAl, derived from measurements (three are those of functionals that match molecular beams, one of them RPBE), the mean absolute error was 0.41 eV (46% of the mean size) in rev-vdW-DF2, 0.50 (55%) in r²SCAN+rVV10, 0.35 (39%) in optB88-vdW and 0.16 (18%) in RPBE. On average rev-vdW-DF2 put the 7 from the gas 0.56 eV (77%) too low, the 5 splittings on the surface 0.29 eV (31%) too low and the 3 recombinations 0.28 eV (22%) too high. In rev-vdW-DF2, 29 differences between them of over 0.2 eV (0.87 on average) were 58% off, and 86% had the right sign. So rev-vdW-DF2 missed our pass mark (0.2 eV and 25%, with differences under 50% off and 85% right in sign). RPBE met it. Trends between faces are barely tested. No measured case had a halogen, a precursor or a large ligand, or was on Mo or a silicide. In all 26 whole reactions that were checked against tabulated enthalpies (of metal halides, carbonyls and RuO₄), all four methods put the way from the gaseous precursor to the film too far uphill, by a mean 1.6 to 1.9 eV a molecule (47% to 57% of the mean size). Their spread doesn't show this error, and how it's shared among the steps is unknown."], "members": [{"member": "D0₂₃-ZrAl₃(110)", "rev-vdW-DF2": 2.41, "r²SCAN+rVV10": 2.63, "optB88-vdW": 2.34, "RPBE": 2.31}, {"member": "ZrSi₂(021)", "note": "In DFT a rough band between a minimum of the reactants and one of the products showed no saddle above both, so the top is the highest minimum on it.", "rev-vdW-DF2": 1.83, "r²SCAN+rVV10": 1.96, "optB88-vdW": 1.76, "RPBE": 1.66}], "agreement": {"margin": 0.05, "all methods but RPBE": {"on_each_member's_sign": {"agree": 2, "disagree": 0}, "on_each_pair's_order": {"agree": 1, "disagree": 0}}, "all methods": {"on_each_member's_sign": {"agree": 2, "disagree": 0}, "on_each_pair's_order": {"agree": 1, "disagree": 0}}, "r²SCAN+rVV10 against rev-vdW-DF2": {"on_each_member's_sign": {"agree": 2, "disagree": 0}, "on_each_pair's_order": {"agree": 1, "disagree": 0}, "mean_difference": 0.175, "mean_absolute_difference_as_percent_of_the_mean_size": 8.3, "mean_absolute_difference_in_changes_between_members_as_percent_of_their_mean_size": 15.5}, "optB88-vdW against rev-vdW-DF2": {"on_each_member's_sign": {"agree": 2, "disagree": 0}, "on_each_pair's_order": {"agree": 1, "disagree": 0}, "mean_difference": -0.07, "mean_absolute_difference_as_percent_of_the_mean_size": 3.3, "mean_absolute_difference_in_changes_between_members_as_percent_of_their_mean_size": 0.0}, "RPBE against rev-vdW-DF2": {"on_each_member's_sign": {"agree": 2, "disagree": 0}, "on_each_pair's_order": {"agree": 1, "disagree": 0}, "mean_difference": -0.135, "mean_absolute_difference_as_percent_of_the_mean_size": 6.4, "mean_absolute_difference_in_changes_between_members_as_percent_of_their_mean_size": 12.1}}}]}